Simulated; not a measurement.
{"formula": "CdZn4Se5", "space_group": "I-4m2", "property": "lattice thermal conductivity", "of": {"temperature_K": 600}, "method": {"name": "the phonons' Boltzmann equation with three-phonon, four-phonon and isotope scattering, and wave-like tunnelling between branches, on forces from r²SCAN", "program": "The DFT code, phono3py 4.13 and FourPhonon 1.3, with our own scripts for the force constants", "known_error": "In our tests near 300 K, some in PBEsol, crystals that were too anharmonic for this method or had imaginary modes came out at 0.3 to 4 times the measured value."}, "notes": ["Cd and Zn are ordered here on sites with like surroundings, over which a real sample may mix them at random. The conductivity is the ordered model's. Scattering by disorder is left out, so the disordered alloy's may be several times lower, above all where it mixes unlike masses.", "An element's sites are numbered in the order in which the structure lists them.", "Wavevectors q are in the reciprocal axes of the conventional cell.", "The remaining notes are on the crystal's structure and ground state.", "The gap in r²SCAN is typically 20 to 30% too narrow, by our tests."], "caution": "Some of these results are doubtful; see the notes after them.", "values": {"conductivity_W_per_m_K": null}, "structure": {"cell": {"a": 4.057, "c": 28.986}, "sites": [["Cd", "2a", 0, 0, 0], ["Zn", "4e", 0, 0, 0.2019], ["Zn", "4e", 0, 0, 0.3944], ["Se", "2c", 0, 0.5, 0.25], ["Se", "4f", 0, 0.5, 0.0578], ["Se", "4f", 0, 0.5, 0.6537]], "relaxed_in": "r²SCAN", "starting_structure": "a calculated one from the Materials Project"}, "ground_state": {"method": "r²SCAN", "program": "dft", "energy_above_hull_meV_per_atom": 9, "magnetic_order": "none"}, "notes_on_the_results": {"notes": ["The conductivity isn't settled, since in displacements as large as thermal motion's at 600 K the cubic forces are 30.4% of the harmonic ones, and we trust force constants of the lattice at rest only up to 30%. Its phonons' widths are on average 3.4% of their frequencies. The fitted force constants give no imaginary phonon.", "The solution itself came to 3.19 W/(m K), as a mean over directions. That and the figures below may be far off, and count as no values. In our tests, crystals that were too anharmonic mostly came out at 0.4 to 0.9 times their measured conductivities, but CuI at 4 times. The force constants were fitted to the forces in 128 randomly displaced supercells, with Born charges found by perturbation theory with r²SCAN.", "By direction, the solution came to 3.58 W/(m K) in the plane of a and b, and 2.39 along c.", "The heat capacity is 1.71 MJ/(m³ K). In displacements as large as classical thermal motion's, the cubic forces are 30% of the harmonic ones. The strongest bonds set that figure, which says little of a loosely held atom. Over all the modes, most of which carry little heat, the phonons' widths are on average 3.4% of their frequencies, and would be 1.9% without four-phonon scattering. Four-phonon collisions make 29% of the scattering of those that carry the heat.", "Half of the heat is carried by phonons below 38 cm⁻¹, and nine tenths below 101, in a spectrum that reaches 241. Half is carried by free paths of over 28 nm, in modes that hold 1.2% of the heat capacity. Half is carried by phonons that are faster than 2.0 km/s, and half by those that live longer than 16 ps. These medians follow whichever modes still carry the heat, so more scattering can raise them.", "By frequency, in steps of 20 cm⁻¹ from zero, the shares of the heat are 24, 29, 15, 13, 9, 5 and 2%, with 4% above 140. By branch, counted from the lowest at each wavevector, the first 6 carry 23, 20, 14, 6, 4 and 3%, and the other 24 together 30%.", "These are the 8 modes with the largest shares of the heat on this mesh of 1,014 wavevectors, each with its number of equivalent wavevectors, its frequency, speed and lifetime, and their joint share: branch 2 at q = (1/13, 0, 1/3), ×8, 15 cm⁻¹, 2.1 km/s, 130 ps, 4.6%; branch 3 at q = (0, 0, 1/3), ×2, 15 cm⁻¹, 4.0 km/s, 160 ps, 3.1%; branch 1 at q = (1/13, 0, 1/3), ×8, 14 cm⁻¹, 1.9 km/s, 98 ps, 2.9%; branch 3 at q = (1/13, 0, 1/3), ×8, 34 cm⁻¹, 4.3 km/s, 16 ps, 2.3%; branch 1 at q = (1/13, 1/13, 1/3), ×8, 19 cm⁻¹, 2.2 km/s, 67 ps, 2.2%; branch 1 at q = (1/13, 0, 0), ×4, 10 cm⁻¹, 1.6 km/s, 160 ps, 2.1%; branch 2 at q = (1/13, 0, 0), ×4, 17 cm⁻¹, 2.6 km/s, 56 ps, 1.9%; branch 1 at q = (0, 0, 1/3), ×2, 10 cm⁻¹, 2.5 km/s, 240 ps, 1.8%. The modes nearest Γ also stand for the longer waves that the mesh misses, so their shares, and those of the lowest frequencies, depend on the mesh. The four-phonon rates are sampled at random, so the lifetime and share of a mode that is scattered mostly that way can be far off.", "It would be 50% higher without four-phonon scattering, 1% higher with one isotope of each element, and 2% lower by relaxation times, which treat every collision as resisting the flow. Tunnelling between modes gives 6% of it, or 0.20 W/(m K), which is left out of the shares of the heat above. Our own correction for the longest sound waves, which phono3py's mesh samples poorly, gives 9% of the conductivity. In grains of 100 nm, whose walls scatter every phonon, it is 2.16 W/(m K), or 68% as much. Of the heat in those grains, tunnelling aside, half is carried below 56 cm⁻¹ and nine tenths below 113, and the lowest three branches carry 41%. With the bulk crystal's tunnelling, the conductivity within such a grain is 2.57 W/(m K) along a, 2.57 along b and 1.32 along c. Tunnelling isn't calculated again for the mean values without four-phonon scattering, with one isotope of each element and in grains, but is held at 0.20 W/(m K).", "By the fitted force constants, the lowest optical mode at Γ is 41 cm⁻¹, moving the atoms mostly perpendicular to c, with 42% of its kinetic energy on Cd, 38% on Se (26% on Se2) and 21% on Zn (12% on Zn2); and the lowest mode of the waves that double the cell, at the zone-boundary point q = (0, 0, 1), is 25 cm⁻¹, moving the atoms mostly perpendicular to c, with 49% of its kinetic energy on Se (23% on Se3 and 14% on Se1), 36% on Zn (21% on Zn1 and 15% on Zn2) and 14% on Cd. Under 40 cm⁻¹ the fit can be off by tens of cm⁻¹, and can hide a weak instability.", "A separate calculation of its harmonic spectrum, by frozen waves, found no imaginary mode at its own wavevectors.", "The remaining notes are on the crystal's structure and ground state.", "Learned potentials relaxed some other structures of this formula and put them higher, and DFT didn't calculate them, so one may still be lower."]}, "run_times": {"this_property": ["Drawing of randomly displaced supercells: 2 s on 4 vCPUs (AMD EPYC).", "r²SCAN single point, 76 runs: from 12 s (40 atoms, 2×2×2 k-mesh) to 42 s (50 atoms, 18 k-points) on 16 vCPUs (AMD EPYC), summing to 23 min.", "r²SCAN single point, 56 runs: from 18 s (30 atoms, 8 k-points) to 49 s (30 atoms, 12 k-points) on 4 vCPUs (AMD EPYC), summing to 31 min.", "r²SCAN DFPT permittivity and Born charges with their ground state (10 atoms, 81 k-points, 200-point k-mesh for the density and further k-points of its own for the field's response): 48 s on 16 vCPUs (AMD EPYC).", "phono3py and FourPhonon, phonon Boltzmann transport with three-phonon scattering and randomly sampled four-phonon processes, after a fit of force constants to given forces (10 atoms, 1,014 three-phonon q-points): 4.7 min on 16 vCPUs (AMD EPYC).", "Together these used 9.7 vCPU-hours."]}}